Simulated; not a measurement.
{"formula": "Ta2Pd8Al", "space_group": "Immm", "property": "electric field gradients and quadrupole couplings", "method": {"name": "r²SCAN", "program": "our DFT code", "known_error": "In our tests on 74 crystals, 83 quadrupole couplings of various elements lay typically 10% from the measured ones, and within 25% four times in five, though small ones can be far off."}, "notes": ["The gradients are for atoms at rest. Vzz is the tensor's principal value of largest size. A coupling is the size of eQVzz/h, for the isotope's tabulated quadrupole moment Q (Stone, IAEA, INDC(NDS)-0833, 2021). A site's number counts its element's sites in the structure's order.", "Spin–orbit coupling is left out, which can move the gradients at and beside Ta. In our tests it moved some heavy elements' by next to nothing, and Bi's in Bi₂Se₃ by over half."], "caution": "Some of these results are doubtful; see the notes after them.", "structure": {"cell": {"a": 4.516, "b": 5.664, "c": 13.32}, "sites": [["Ta", "4i", 0, 0, 0.1886], ["Pd", "4g", 0, 0.243, 0], ["Pd", "4j", 0.5, 0, 0.3178], ["Pd", "8l", 0, 0.2631, 0.3611], ["Al", "2c", 0.5, 0.5, 0]], "relaxed_in": "r²SCAN", "starting_structure": "a calculated one from the Alexandria database"}, "values": {"sites": {"Ta": {"Vzz_1e21_V_per_m2": -13.5, "asymmetry": 0.61, "isotope": "181Ta", "quadrupole_coupling_size_MHz": 1034, "highest_NQR_line_MHz": 213}, "Pd1": {"Vzz_1e21_V_per_m2": -1.55, "asymmetry": 0.49, "isotope": "105Pd", "quadrupole_coupling_size_MHz": 24.7, "highest_NQR_line_MHz": 7.1}, "Pd2": {"Vzz_1e21_V_per_m2": 9.17, "asymmetry": 0.15, "isotope": "105Pd", "quadrupole_coupling_size_MHz": 146, "highest_NQR_line_MHz": 43.7}, "Pd3": {"Vzz_1e21_V_per_m2": 5.39, "asymmetry": 0.15, "isotope": "105Pd", "quadrupole_coupling_size_MHz": 86.1, "highest_NQR_line_MHz": 25.7}, "Al": {"Vzz_1e21_V_per_m2": 1.78, "asymmetry": 0.88, "Vzz_axis": "along a", "isotope": "27Al", "quadrupole_coupling_size_MHz": 6.31, "highest_NQR_line_MHz": 1.7}}}, "ground_state": {"method": "r²SCAN", "program": "our DFT code", "energy_above_hull_meV_per_atom": 95, "magnetic_order": "none"}, "notes_on_the_results": {"notes": ["By Löwdin's projections, Al's p orbital along the axis of Vzz holds 0.82 electrons, and the two across it 0.79 each on average. These counts move charge from anions to cations, so they compare only between sites with like neighbours, and to about 0.03 electron. In our tests an imbalance of under 0.2 electron followed the gradient poorly.", "The gradient at Pd1, Pd2 and Pd3 is what is left of large parts that cancel. In our repeats of gradients over 0.3 × 10²¹ V/m² that passed our other checks, our DFT code's and VASP's sizes differed by over a quarter at 3 of 36 sites of Pd and 12 of 55 of Pt.", "At Ta, Pd1, Pd2 and Pd3, a coarser mesh of k-points may change the gradient by up to a quarter, or by 0.04 × 10²¹ V/m² where it is small.", "Where the asymmetry is near 1, Vzz's sign and axis say little."]}, "run_times": {"this_property": ["Our DFT code, r²SCAN single point with electric field gradients (11 atoms, 1,125 k-points): 27 s on 16 vCPUs (Intel Xeon).", "Our DFT code, r²SCAN single point with electric field gradients (11 atoms, 540 k-points): 46 s on 4 vCPUs (Intel Xeon).", "Our DFT code, r²SCAN single point (11 atoms, 540 k-points): 60 s on 4 vCPUs (Intel Xeon).", "Together these used 14 vCPU-minutes."]}}